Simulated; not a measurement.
{"formula": "K2GeF6", "space_group": "P-3m1", "property": "infrared spectrum", "method": {"name": "r²SCAN, from the harmonic vibrations at Γ and the Born charges", "program": "dft", "known_error": "In our tests of r²SCAN on 200 measured infrared and Raman lines of 41 crystals, half of the frequencies were within 1.6% and nine in ten within 7%, soft ones worst, but no intensity was compared with a measurement."}, "notes": ["By symmetry, the optical modes are 3A1g + 4Eg, seen in Raman spectra alone; 3A2u + 4Eu, seen in infrared spectra alone; and A1u + A2g, seen in neither.", "Only a few kinds of bond are examined in naming a mode's motion, so it may also stretch others.", "The lines are at their harmonic, transverse frequencies. Stability away from Γ wasn't calculated. Intensities are areas, averaged over directions and for a mole of the formula as it's written. A relative one has the largest as 100, and is null where symmetry forbids the line. Brackets give the direction of the field that is absorbed. Only the main shares of the kinetic energy are given.", "The remaining notes are on the crystal's structure and ground state.", "The gap of a halide in r²SCAN is typically 25 to 35% too narrow, by our tests."], "structure": {"cell": {"a": 5.61, "c": 4.614}, "sites": [["K", "2d", "1/3", "2/3", 0.2991], ["Ge", "1a", 0, 0, 0], ["F", "6i", 0.1539, 0.8461, 0.7805]], "relaxed_in": "r²SCAN", "starting_structure": "a measured one from the Crystallography Open Database"}, "values": {"infrared_active_lines": 7, "strongest_line_cm-1": 592, "its_intensity_km_per_mol": 567, "total_intensity_km_per_mol": 1631, "highest_polar_longitudinal_frequency_cm-1": 646, "lines": [{"frequency_cm-1": 86, "symmetry": "Eg", "relative_intensity": null, "raman_active": true, "kinetic_energy": "F 96%", "motion": "turns GeF₆ groups"}, {"frequency_cm-1": 87, "symmetry": "A2g", "relative_intensity": null, "raman_active": false, "kinetic_energy": "F 100%", "motion": "turns GeF₆ groups"}, {"frequency_cm-1": 96, "symmetry": "A2u (∥ c)", "relative_intensity": 18, "raman_active": false, "kinetic_energy": "K 70%, F 19%"}, {"frequency_cm-1": 103, "symmetry": "A1g", "relative_intensity": null, "raman_active": true, "kinetic_energy": "K 100%"}, {"frequency_cm-1": 135, "symmetry": "Eu (⊥ c)", "relative_intensity": 46, "raman_active": false, "kinetic_energy": "K 70%, F 22%"}, {"frequency_cm-1": 139, "symmetry": "Eg", "relative_intensity": null, "raman_active": true, "kinetic_energy": "K 96%"}, {"frequency_cm-1": 225, "symmetry": "Eu (⊥ c)", "relative_intensity": 0, "raman_active": false, "kinetic_energy": "F 99%", "motion": "bends GeF₆ groups"}, {"frequency_cm-1": 238, "symmetry": "A1u", "relative_intensity": null, "raman_active": false, "kinetic_energy": "F 100%", "motion": "bends GeF₆ groups"}, {"frequency_cm-1": 308, "symmetry": "A2u (∥ c)", "relative_intensity": 24, "raman_active": false, "kinetic_energy": "F 64%, Ge 36%", "motion": "bends GeF₆ groups"}, {"frequency_cm-1": 326, "symmetry": "Eg", "relative_intensity": null, "raman_active": true, "kinetic_energy": "F 100%", "motion": "bends GeF₆ groups"}, {"frequency_cm-1": 331, "symmetry": "A1g", "relative_intensity": null, "raman_active": true, "kinetic_energy": "F 100%", "motion": "bends GeF₆ groups"}, {"frequency_cm-1": 343, "symmetry": "Eu (⊥ c)", "relative_intensity": 49, "raman_active": false, "kinetic_energy": "F 64%, Ge 36%", "motion": "bends GeF₆ groups"}, {"frequency_cm-1": 466, "symmetry": "Eg", "relative_intensity": null, "raman_active": true, "kinetic_energy": "F 100%", "motion": "stretches Ge–F antisymmetrically"}, {"frequency_cm-1": 583, "symmetry": "A2u (∥ c)", "relative_intensity": 51, "raman_active": false, "kinetic_energy": "F 74%, Ge 26%", "motion": "stretches Ge–F antisymmetrically"}, {"frequency_cm-1": 592, "symmetry": "Eu (⊥ c)", "relative_intensity": 100, "raman_active": false, "kinetic_energy": "F 72%, Ge 28%", "motion": "stretches Ge–F antisymmetrically"}, {"frequency_cm-1": 611, "symmetry": "A1g", "relative_intensity": null, "raman_active": true, "kinetic_energy": "F 100%", "motion": "stretches Ge–F symmetrically"}]}, "measured": ["The measured highest Raman-active phonon that isn't an LO mode is 630 cm⁻¹, by Raman scattering, on a powder (Butucelba, thesis, 1971).", "A measured frequency includes anharmonicity, which a harmonic one leaves out, and a mode that the measurement doesn't see can lie higher."], "ground_state": {"method": "r²SCAN", "program": "dft", "energy_above_hull_meV_per_atom": 0, "magnetic_order": "none"}, "notes_on_the_results": {"notes": ["The Born charges, as means over directions and each element's atoms, are 1.21 for K, 3.42 for Ge and −0.97 for F. A line's dipole needn't follow from the mean Born charges, since their principal values run from −1.35 to −0.75 for F."]}, "run_times": {"this_property": ["r²SCAN DFPT Γ-point phonons, permittivity and Born charges with their ground state (9 atoms, 80 k-points, further k-points of its own for the field's response): 13 s on 16 vCPUs (AMD EPYC)."]}}